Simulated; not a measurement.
{"formula": "La2AgAuSn2", "space_group": "P3m1", "property": "orbital make-up of the electronic states", "method": {"name": "r²SCAN, with Löwdin's projections of the states", "program": "our DFT code", "known_error": "In our tests on 61 crystals, our DFT code and VASP agreed within 0.05 eV on a centre and 1 point on a share nine times in ten, but another choice of orbitals often changes a share by 10 to 60% of itself, and typically moves a centre by 0.1 eV, or by 0.3 for an early metal's d and 0.7 for a metal's p."}, "notes": ["Our DFT code projects the states on free atoms' orbitals, made orthogonal by Löwdin's method, and our own script averages over energy, so counts and shares are approximate.", "A shell's centre is the mean energy of the middle 80% of its filled states, over all its element's atoms, and its marks are the means around their 10% and 90% points. Its count includes its share of the bonds, so a formally empty shell has one too.", "Energies are from the Fermi level, and states are counted down to −12 eV, or −17 for La 5d, Sn 5s and Sn 5p. A shell may have gaps between its marks, so its centre is a mean and needn't be a level. Weight in a distant band can pull a mark far out, and the centre too.", "Densities of states are of both spins, and are converged to about 5%, except beside narrow peaks and in dips. Those at the Fermi level are averaged over about 0.1 eV, so beside a steep edge they take in its tail.", "The rest of the states lies in shells that aren't named, such as most elements' outer s, or in no orbital, as between the atoms. Most metals' empty p shells aren't projected on, so their neighbours' counts and shares take in part of that weight.", "The d shell of La is wide enough to take in part of the neighbours' states, so its weight in the filled states and at the Fermi level can be too high.", "The f shell of La is empty in the free atom, so its count is mixed in from other states, and its weight in the filled states and at the Fermi level depends much on the projection.", "These states are calculated without spin–orbit coupling, which would split Au 5d and Sn 5p."], "caution": "Some of these results are doubtful; see the notes after them.", "values": {"filled_shells": {"La 5d": {"electrons_per_atom": 2.1, "centre_eV": -2.71, "lower_mark_eV": -6.9, "upper_mark_eV": -1.0}, "La 4f": {"electrons_per_atom": 0.2, "centre_eV": -2.08, "lower_mark_eV": -5.5, "upper_mark_eV": -0.7}, "Ag 4d": {"electrons_per_atom": 9.7, "centre_eV": -5.44, "lower_mark_eV": -5.8, "upper_mark_eV": -4.8}, "Au 5d": {"electrons_per_atom": 9.6, "centre_eV": -5.16, "lower_mark_eV": -5.7, "upper_mark_eV": -4.2}, "Sn 5s": {"electrons_per_atom": 1.4, "centre_eV": -7.78, "lower_mark_eV": -8.7, "upper_mark_eV": -3.8}, "Sn 5p": {"electrons_per_atom": 3.1, "centre_eV": -2.41, "lower_mark_eV": -5.5, "upper_mark_eV": -1.1}}, "states_at_the_fermi_level_per_eV_per_atom": 0.08, "mean_states_per_eV_per_atom_in_ranges_from_the_fermi_level": {"−1.5 to 0 eV": 0.5, "−0.3 to 0 eV": 0.03, "0 to 0.3 eV": 0.52, "0 to 1.5 eV": 1.01}, "shares_at_the_fermi_level_percent": {"La 5d": 67, "Sn 5p": 14, "La 4f": 5, "Au 5d": 3, "Ag 4d": 2, "Sn 5s": 1, "the rest": 8}, "states_at_the_fermi_level_per_eV_per_atom_of_its_element": {"La 5d": 0.16, "La 4f": 0.012, "Ag 4d": 0.01, "Au 5d": 0.016, "Sn 5s": 0.001, "Sn 5p": 0.034}}, "structure": {"cell": {"a": 4.791, "c": 8.016}, "sites": [["La", "1a", 0, 0, 0], ["La", "1a", 0, 0, 0.4965], ["Ag", "1b", "1/3", "2/3", 0.7061], ["Au", "1c", "2/3", "1/3", 0.2026], ["Sn", "1b", "1/3", "2/3", 0.2776], ["Sn", "1c", "2/3", "1/3", 0.7755]], "relaxed_in": "r²SCAN", "starting_structure": "a calculated one from the Open Quantum Materials Database"}, "ground_state": {"method": "r²SCAN", "program": "our DFT code", "energy_above_hull_meV_per_atom": 1, "magnetic_order": "none"}, "notes_on_the_results": {"notes": ["Averaged over about 0.1 eV, the curve that gives the ranges' means has 0.216 at its own Fermi level, so the figures at the Fermi level depend much on how the states are smeared and sampled.", "Within 1.5 eV of the Fermi level the density of states, per eV and atom and averaged over about 0.1 eV, is highest (4.24) at the upper end of that range. Within 1.5 eV of the Fermi level it is lowest (0.030) at −0.15 eV."]}, "run_times": {"this_property": ["Our DFT code, r²SCAN single point with density of states (6 atoms, 405 k-points, 2,048-point k-mesh for the density of states): 19 s on 16 vCPUs (AMD EPYC)."]}}